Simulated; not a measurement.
{"formula": "YRuAl", "space_group": "Pnma", "property": "electric field gradients and quadrupole couplings", "method": {"name": "r²SCAN", "program": "our DFT code", "known_error": "In our tests on 74 crystals, 83 quadrupole couplings of various elements lay typically 10% from the measured ones, and within 25% four times in five, though small ones can be far off."}, "notes": ["The gradients are for atoms at rest. Vzz is the tensor's principal value of largest size. A coupling is the size of eQVzz/h, for the isotope's tabulated quadrupole moment Q (Stone, IAEA, INDC(NDS)-0833, 2021)."], "caution": "Some of these results are doubtful; see the notes after them.", "values": {"sites": {"Y": {"Vzz_1e21_V_per_m2": 2.83, "asymmetry": 0.69}, "Ru": {"Vzz_1e21_V_per_m2": -5.4, "asymmetry": 0.38, "isotope": "101Ru", "quadrupole_coupling_size_MHz": 60.1, "highest_NQR_line_MHz": 17.6}, "Al": {"Vzz_1e21_V_per_m2": -1.27, "asymmetry": 0.33, "Vzz_axis": "at 51° to its shortest bond (to Ru)", "isotope": "27Al", "quadrupole_coupling_size_MHz": 4.49, "highest_NQR_line_MHz": 1.32}}}, "structure": {"cell": {"a": 6.964, "b": 4.043, "c": 8.065}, "sites": [["Y", "4c", 0.0297, 0.25, 0.1777], ["Ru", "4c", 0.2724, 0.25, 0.8717], ["Al", "4c", 0.1377, 0.25, 0.5555]], "relaxed_in": "r²SCAN", "starting_structure": "a calculated one from the Open Quantum Materials Database"}, "ground_state": {"method": "r²SCAN", "program": "our DFT code", "energy_above_hull_meV_per_atom": 9, "magnetic_order": "none"}, "notes_on_the_results": {"notes": ["By Löwdin's projections, Al's p orbital along the axis of Vzz holds 0.78 electrons, and the two across it 0.70 each on average. These counts move charge from anions to cations, so they compare only between sites with like neighbours, and to about 0.03 electron. In our tests an imbalance of under 0.2 electron followed the gradient poorly.", "At Y and Ru, a coarser mesh of k-points may change the gradient by up to a quarter, or by 0.04 × 10²¹ V/m² where it is small.", "The remaining notes are on the crystal's structure and ground state.", "An estimate puts this formula's other structure higher. It rests on a stored DFT result in VASP's r²SCAN, shifted by a fit to the scale of our DFT code's r²SCAN. Only the shift depends on a structure that a learned potential relaxed."]}, "run_times": {"this_property": ["Our DFT code, r²SCAN single point with electric field gradients (12 atoms, 840 k-points): 13 s on 16 vCPUs (AMD EPYC).", "Our DFT code, r²SCAN single point with electric field gradients (12 atoms, 360 k-points): 27 s on 4 vCPUs (AMD EPYC).", "Our DFT code, r²SCAN single point (12 atoms, 360 k-points): 36 s on 4 vCPUs (AMD EPYC).", "Together these used 7.7 vCPU-minutes."]}}